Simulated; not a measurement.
{"formula": "Rb2KNiBr6", "space_group": "P2_1/c", "property": "relaxed structure and formation energy", "method": {"name": "r²SCAN+U+rVV10 (U = 2.4 eV on Ni)", "program": "dft", "known_error": "On oxides and halides with a U in our tests, it missed measured formation enthalpies by 0.03 eV per atom and volumes by 2% on average. Its competing phases and elements may have used any of our builds. Put on one zero, their energies agreed within 0.13 meV per atom in nine of ten, but about one magnetic run in fifty ended in another state."}, "notes": ["A learned potential took the relaxation's first steps, and DFT finished it. No distortion of lower symmetry was looked for, except any that an order of spins or orbitals brings, so the crystal may be unstable against one.", "The hull is built from a list of measured and predicted phases of these elements, in the same method. Most of those were relaxed by a learned potential and then loosely by DFT, which in a few left the potential's cell as it was.", "The energies of the metals with a U, and of O₂, F₂ and Cl₂, each have a shift that is fitted to measured formation enthalpies.", "A label such as Br1 counts that element's sites, in the structure's order.", "The formation energy is relative to bcc Rb, bcc K, Ni's fitted energy and solid Br₂.", "Our list of phases has no other structure of this formula, so none was compared.", "In our tests on five chlorides and bromides, the gap in r²SCAN with a U was up to 1.5 eV too narrow.", "r²SCAN+U+rVV10 can choose the wrong magnetic order, or give one to a crystal that really has none."], "caution": "Some of these results are doubtful; see the notes after them.", "values": {"formation_energy_eV_per_atom": -1.317, "energy_above_hull_meV_per_atom": 98, "band_gap_eV": 0.61, "gap_is_direct": false, "least_direct_gap_eV": 0.66, "density_g_per_cm3": 3.81, "volume_Å3_per_atom": 32.6, "magnetic_order": "ferromagnetic", "kind_of_order_is_decided_in_this_method": false, "net_moment_μB_per_formula_unit": 1.0, "dimensions_of_bonding": 3, "is_polar": false, "nearest_neighbours_Å": {"Ni–Br": 2.53, "K–Br": 3.2, "Rb–Br": 3.36}, "neighbours": {"Rb": "9 Br at 3.36 to 4.18 Å", "K": "6 Br (4 at 3.20 and 2 at 3.32 Å) [KBr₆ octahedron, angles 74 to 106°]", "Ni": "6 Br (2 at 2.53, 2 at 2.54 and 2 at 2.63 Å) [NiBr₆ octahedron, angles 83 to 97°]", "Br1": "1 Ni at 2.63 Å, 1 K at 3.20 Å and 3 Rb (1 at 3.36 and 2 at 3.49 Å)", "Br2": "1 Ni at 2.54 Å, 1 Br at 3.00 Å, 1 K at 3.32 Å and 3 Rb (1 at 3.39, 1 at 3.51 and 1 at 4.18 Å)", "Br3": "1 Ni at 2.53 Å, 1 K at 3.20 Å and 3 Rb (1 at 3.46, 1 at 3.50 and 1 at 3.87 Å)"}, "lowest_mixture_of_other_formulas": [{"formula": "RbNiBr3", "space_group": "P6_3/mmc", "share_of_atoms": 0.5, "formation_energy_eV_per_atom": -1.217, "structure_is_from": "the Materials Project"}, {"formula": "KBr", "space_group": "Fm-3m", "share_of_atoms": 0.2, "formation_energy_eV_per_atom": -1.979, "structure_is_from": "the Materials Project"}, {"formula": "RbBr3", "space_group": "Pnma", "share_of_atoms": 0.2, "formation_energy_eV_per_atom": -1.063, "structure_is_by_analogy": true}, {"formula": "RbBr", "space_group": "Pm-3m", "share_of_atoms": 0.1, "formation_energy_eV_per_atom": -1.985, "structure_is_from": "the Materials Project"}], "energy_above_that_mixture_meV_per_atom": 98}, "structure": {"cell": {"a": 6.704, "b": 8.402, "c": 13.17, "beta": 118.48}, "sites": [["Rb", "4e", 0.2985, 0.0804, 0.7606], ["K", "2a", 0, 0, 0], ["Ni", "2d", 0.5, 0, 0.5], ["Br", "4e", 0.2354, 0.0253, 0.2755], ["Br", "4e", 0.1709, 0.6255, 0.0155], ["Br", "4e", 0.4204, 0.2156, 0.0326]], "relaxed_in": "r²SCAN+U+rVV10 (U = 2.4 eV on Ni)", "before_relaxation": {"source": "a calculated one from the Alexandria database", "space_group": "P2_1/c", "cell": {"a": 7.715, "b": 8.308, "c": 13.468, "beta": 124.92}, "sites": [["Rb", "4e", 0.2814, 0.0741, 0.7569], ["K", "2a", 0, 0, 0], ["Ni", "2d", 0.5, 0, 0.5], ["Br", "4e", 0.2112, 0.0151, 0.2895], ["Br", "4e", 0.278, 0.6569, 0.0372], ["Br", "4e", 0.3691, 0.2253, 0.0447]]}}, "notes_on_the_results": {"notes": ["The crystal's relaxation moved far from the starting structure.", "The RbBr in the mixture lies 3 meV per atom below its usual form, which is in space group Fm-3m (COD 9009737).", "The magnetic order is undecided, since the lowest states are too close to rank with confidence.", "The gap depends on the order: in r²SCAN+U+rVV10 and on the same k-points, another state, with opposed spins and no net moment, has a gap that is 0.06 eV wider.", "Occupations of the d shells' natural orbitals, out of 1 for each spin, with U = 2.4 eV on Ni: Ni, majority 1.00 × 4, 0.99 and minority 1.00 × 3, 0.20, 0.18.", "The band gap runs from the top of the valence bands at Γ in the minority spin to the bottom of the conduction bands at the zone-boundary point k = (0, 0.5, 0.5) in the other. The least direct gap within one spin lies at the zone-boundary point k = (0, 0.5, 0.5). Here k is in the reciprocal axes of the conventional cell."]}, "run_times": {"relaxation_and_ground_state": ["The learned potential PET-OMat, first guess at the structure, which DFT may not use (20 atoms): 6 s on 4 vCPUs (AMD EPYC).", "r²SCAN+U+rVV10 single point, 23 runs: from 6 s (20 atoms, 18 k-points, spin-polarised) to 1.7 min (40 atoms, 36 k-points, spin-polarised) on 16 vCPUs, summing to 10 min.", "r²SCAN+U+rVV10 search for the lowest filling of the orbitals (20 atoms, 4 k-points, spin-polarised, light settings): 36 s on 4 vCPUs (AMD EPYC).", "r²SCAN+U+rVV10 relaxation, 2 runs (20 atoms, 36 k-points, spin-polarised): 13 s (2 steps) and 4.2 min (15 steps) on 16 vCPUs.", "r²SCAN+U+rVV10 single point with band energies, 2 runs (20 atoms, 72 k-points, spin-polarised): 19 s (bands at 26 k-points) and 69 s (bands at 94 k-points) on 16 vCPUs.", "Together these used 4.3 vCPU-hours."]}}